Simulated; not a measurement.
{"formula": "CrMnIrAl", "space_group": "F-43m", "property": "plasma frequency and Fermi velocity", "method": {"name": "r²SCAN", "program": "The DFT code and BoltzTraP2 26.3.1", "known_error": "In our tests on 28 metals, its plasma frequencies missed the measured ones by 13% in the median and were mostly too high, most of all in the magnets Fe and FeSn, at 1.7 and 2.6 times the measured."}, "notes": ["BoltzTraP2 interpolated the bands from 145 irreducible k-points. The sums over the Fermi surface are at 300 K, without spin–orbit coupling. The plasma frequency is Drude's, unscreened. All electrons are taken to have one mean free path λ, which isn't calculated. Correlations that make electrons heavier are left out.", "These are the figures of the magnetic order that is given, and can change much with that order.", "The remaining notes are on the crystal's structure and ground state.", "r²SCAN can give a metal moments that are too large, or that the real one lacks, and can choose the wrong order."], "values": {"plasma_frequency_eV": 3.82, "rms_fermi_velocity_1e5_m_per_s": 4.19, "resistivity_times_mean_free_path_1e-16_ohm_m2": 15.7, "spin_polarisation_of_current_percent": 94}, "structure": {"cell": {"a": 6.033}, "sites": [["Cr", "4a", 0, 0, 0], ["Mn", "4c", 0.25, 0.25, 0.25], ["Ir", "4b", 0.5, 0.5, 0.5], ["Al", "4d", 0.75, 0.75, 0.75]], "relaxed_in": "r²SCAN", "starting_structure": "a calculated one from the Open Quantum Materials Database"}, "ground_state": {"method": "r²SCAN", "program": "dft", "energy_above_hull_meV_per_atom": 0, "magnetic_order": "ferrimagnetic"}, "notes_on_the_results": {"notes": ["The mean plasma frequency is 3.75 eV for the majority spin and 0.68 eV for the minority spin, which add in squares. In these sums the two spins have 0.42 and 0.02 states per eV and atom, with root-mean-square velocities of 4.20 and 3.80 × 10⁵ m/s. With one relaxation time, the current's spin polarisation is 94%, in favour of the majority spin."]}, "run_times": {"this_property": ["r²SCAN single point with band energies, 3 runs (4 atoms, 16×16×16 k-mesh, spin-polarised): from 16 s (bands at 56 k-points) to 28 s (bands at 320 k-points) on 4 vCPUs (AMD EPYC), summing to 61 s.", "BoltzTraP2, band interpolation and Boltzmann transport, 2 runs (4 atoms, 8 bands): 13 s (145 irreducible k-points) and 14 s (56 irreducible k-points) on 4 vCPUs (AMD EPYC).", "Together these used 5.9 vCPU-minutes."]}}